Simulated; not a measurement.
{"formula": "ZnCrN2", "space_group": "Pna2_1", "property": "electronic permittivity and Born charges", "method": {"name": "HSE06 perturbation theory, with the ions held, on the structure from r²SCAN, in its magnetic order", "program": "dft", "known_error": "In our tests of HSE06 on 15 magnetic insulators, beside four in which it gave no value or didn't finish, the electronic permittivity was typically 6% from the measured one, and no crystal's mean error was much over 10%, except in two compounds of Eu, whose values were 20 and 51% too high."}, "notes": ["HSE06, or a U, can also open a gap in a crystal that is really a metal, and an insulator's response then doesn't apply to it.", "The indices and the reflectance, at normal incidence, hold well below the gap and above the vibrations, and the polarisability is by Clausius and Mossotti's relation. A single permittivity is a mean over directions, and the single index and the reflectance follow from the mean electronic permittivity. The principal indices are listed lowest first, and the birefringence is their spread.", "Tensors have x along a and y in the plane of a and b, and a Born tensor is that of the atom at its site's listed position, with a row for each direction of the field. An element's sites are numbered in the structure's order.", "The structure's stability wasn't tested in HSE06.", "The remaining notes are on the crystal's structure and ground state.", "r²SCAN can give a metal moments that are too large, or that the real one lacks, and can choose the wrong order."], "caution": "Some of these results are doubtful; see the notes after them.", "structure": {"cell": {"a": 5.511, "b": 6.328, "c": 5.162}, "sites": [["Zn", "4a", 0.0891, 0.122, 0], ["Cr", "4a", 0.076, 0.6268, 0.0025], ["N", "4a", 0.0667, 0.612, 0.641], ["N", "4a", 0.1007, 0.1394, 0.6058]], "relaxed_in": "r²SCAN", "starting_structure": "a calculated one from the Materials Project"}, "values": {"electronic_permittivity": 10.9, "refractive_index": 3.31, "principal_refractive_indices": [3.122, 3.202, 3.58], "birefringence": 0.458, "reflectance_below_the_gap": 0.287, "electronic_polarisability_Å3_per_formula_unit": 8.25, "electronic_permittivity_tensor": [[12.8, 0, 0], [0, 9.75, 0], [0, 0, 10.3]], "born_charges_e": [{"site": "Zn", "mean": 2.0, "tensor": [[1.8, 0.26, -0.01], [-0.05, 2.13, -0.22], [0.15, 0.09, 2.06]]}, {"site": "Cr", "mean": 4.57, "tensor": [[5.09, -1.04, -0.12], [0.71, 4.2, 0.42], [-0.62, -0.89, 4.43]]}, {"site": "N1", "mean": -3.27, "tensor": [[-2.43, -0.14, 0.09], [-0.77, -3.34, -0.51], [-0.39, -0.75, -4.05]]}, {"site": "N2", "mean": -3.3, "tensor": [[-4.47, 1.15, -0.13], [0.95, -2.99, 0.27], [0.02, 0.42, -2.45]]}]}, "ground_state": {"method": "r²SCAN", "program": "dft", "energy_above_hull_meV_per_atom": 57, "magnetic_order": "ferromagnetic"}, "notes_on_the_results": {"notes": ["The crystal has no gap in r²SCAN, and a separate run found one of 0.51 eV in HSE06.", "Where the gap without exact exchange is narrow or closed, as it is here, HSE06's electronic permittivity can be far off.", "The remaining notes are on the crystal's structure and ground state.", "The ground state's bands, in r²SCAN, touch or overlap only slightly, and that functional can close a real gap."]}, "run_times": {"this_property": ["HSE06 single point (16 atoms, 48 k-points, spin-polarised): 52 s on 16 vCPUs (AMD EPYC).", "HSE06 DFPT permittivity and Born charges with their ground state (16 atoms, 48 k-points, 800-point k-mesh for the field's response in a reduced basis, 18-point k-mesh for the exact exchange in that response, spin-polarised): 57 min on 32 vCPUs (AMD EPYC).", "Together these used 31 vCPU-hours."]}}